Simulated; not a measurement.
{"formula": "KNa2PuCl6", "space_group": "R3", "property": "magnetic ground state among collinear orders", "method": {"name": "r²SCAN+U (U = 1 eV on Pu)", "program": "dft", "known_error": "Our tests don't give its error for the magnetic order of a compound of Np or Pu, and it can choose the wrong order, or give one to a crystal that really has none."}, "notes": ["The moments are spins alone, and a site's is that within a sphere whose radius is about 0.4 of its atom's shortest bond.", "The values with spin–orbit coupling rest on a further run, with no atom moved and the spins started along c. All the others leave it out. A small change in an actinide's spin doesn't show that the coupling matters little.", "The moments on plutonium are the spins alone, without the orbital moment, which opposes the spin and is usually as large or larger. The real moments on plutonium, and their order, may be quite different, or they may vanish. With five 5f electrons plutonium's real moment is about 1 μB at most, and with six it is zero, so a larger spin here doesn't mean a larger real moment.", "With spin–orbit coupling a gap in r²SCAN+U is usually too narrow, so it needn't be nearer the real one than the gap without."], "caution": "Some of these results are doubtful; see the notes after them.", "structure": {"cell": {"a": 7.187, "c": 19.423}, "sites": [["K", "3a", 0, 0, 0], ["Na", "3a", 0, 0, 0.2019], ["Na", "3a", 0, 0, 0.7127], ["Pu", "3a", 0, 0, 0.5154], ["Cl", "9b", 0.0087, 0.3477, 0.7806], ["Cl", "9b", 0.0718, 0.7142, 0.2747]], "relaxed_in": "r²SCAN+U (U = 1 eV on Pu)", "starting_structure": "a calculated one from the Alexandria database"}, "values": {"magnetic_order": "ferromagnetic", "kind_of_order_is_decided_in_this_method": false, "net_moment_μB_per_formula_unit": 5.0, "magnetisation_T": 0.2, "site_moments_μB": {"Pu": 4.72}, "with_spin_orbit": {"sizes_of_spin_moments_μB": {"Pu": 4.56}, "net_spin_moment_μB_per_formula_unit": 4.85}, "without_it_on_the_same_k_points": {"sizes_of_spin_moments_μB": {"Pu": 4.72}, "net_spin_moment_μB_per_formula_unit": 5.0}}, "ground_state": {"method": "r²SCAN+U", "program": "dft", "energy_above_hull_meV_per_atom": 31}, "notes_on_the_results": {"notes": ["The magnetic order is undecided, since the lowest states are too close to rank with confidence. One of them has opposed spins and no net moment, and the values are for another. The spins lie 7.2 Å or more apart and hardly couple, so they would be paramagnetic at all but the lowest temperatures.", "This is the lowest state found from eight collinear starts. With the full k-points, and relaxed only where that promised a gain, the best other state, in which the share of Pu–Pu pairs that are opposed is none at 7.19 Å and all at 7.68 Å, lies within 0.1 meV per Pu of it.", "An order of the f orbitals strains the crystal by up to 0.2% and shifts atoms by up to 0.04 Å, which is averaged out in the structure that is given. Before that averaging, Pu has 6 Cl at 2.73 to 2.77 Å.", "The electrons with a U may settle in several states, and this is the lowest that a search found in this cell. The orbitals with a U have less symmetry than the starting structure, and the atoms were free to follow. A run that starts from free atoms' orbitals, with high parallel spins, ends instead in another insulating state. That lies 5 meV per atom above the lowest state that a search of the orbitals finds, with both on a starting guess that a learned potential had relaxed and DFT hadn't."]}}